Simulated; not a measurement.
{"property": "migration barrier, by several methods", "host": "ZnTe", "host_structure": "zinc-blende", "defect": "interstitial Sb", "charge": 1, "unpaired_electrons": 0, "definition": "The highest point of the lowest path that was found on which the guest can travel without end in at least one direction, counted from the defect's lowest form (a form is a relaxed local minimum), at a fixed charge and spin. As for diffusion in equilibrium, the path needn't pass through that form, though a guest that starts there has to get out of it first. The guest may take a host atom's site while that atom stays beside it (within 3.3 Å for the lowest form, unless the path has a lower one, and about 4.7 Å on the way, or 0.3 Å more in the larger cell). It leaves out the energy to form the defect, and any trapping at others. That path is r²SCAN's, for travel in all three dimensions. A rough first look in r²SCAN tried the charges +3, +1, 0 and −1. This one was taken as the lowest of those over part of the gap. It needn't be the stable one at a given Fermi level.", "in_every_method": "The structures are r²SCAN's, in fixed supercells on the host's r²SCAN lattice, and the other methods' values are at those. A method shares the doubts of those that it builds on. There is no zero-point, thermal or spin–orbit term, and the two functionals have no added dispersion term. The values are for supercells with no spin polarisation, and a state with opposite moments on two parts of the defect can be lower. A charged cell has a uniform background, and no correction, which would nearly cancel in a barrier.", "check_against_measurements": "Only the two functionals were set against measurements of anything like this defect. The search can miss a lower form or path, which no later method would mend, and a measured barrier can include trapping or be along a harder direction.", "methods": [{"method": "r²SCAN", "program": "dft", "how": "Plane-wave PAW DFT, on the host's r²SCAN lattice, with the supercell fixed and all atoms free. Forms were relaxed from many starts and joined by climbing-image elastic bands, in r²SCAN at 420 eV, in 64 sites with 2×2×2 k-points. The search then went on from its low forms and hops in 128 sites with one mean-value k-point. In all it took 94 relaxations and 64 bands in r²SCAN. r²SCAN's barrier is from single points on the deciding structures, at 520 eV with 2×2×2 k-points. Those runs were made earlier, and aren't among the times below.", "known_error": "It missed 10 loosely measured barriers of interstitials, most in nitrides, by 0.43 eV on average (at worst 1.15 too low).", "barrier_eV": 0.66}, {"method": "HSE06", "program": "dft", "how": "r²SCAN's value, plus the change from r²SCAN to HSE06 in self-consistent single points, in 64 sites at 520 eV with 2×2×2 k-points.", "known_error": "With its own structures it did about as well as r²SCAN on those.", "barrier_eV": 0.67}, {"method": "RPA+ on r²SCAN's orbitals", "program": "dft", "how": "r²SCAN's value, plus the change from r²SCAN to exact exchange with random-phase correlation and a local short-range correction, evaluated once on r²SCAN's orbitals. That is for the whole cell of 64 sites at 500 eV, without the cores' correlation, at the one k-point (½, ½, 0).", "known_error": "It wasn't checked on this sort of defect, and was no nearer than r²SCAN to other guests' measured barriers. Another k-point moved its change by up to 0.24 eV in a test with a small gap, and by 0.03 or less in four others.", "barrier_eV": 0.73, "each_run_with_its_scf": ["37.0 minutes on 32 vCPUs, with 30 GiB", "34.9 minutes on 32 vCPUs, with 30 GiB"]}, {"method": "RPA+ on HSE06's orbitals", "program": "dft", "how": "HSE06's value, plus the change from HSE06 to exact exchange with random-phase correlation and a local short-range correction, evaluated once on HSE06's orbitals. That is for the whole cell of 64 sites at 500 eV, without the cores' correlation, at the one k-point (½, ½, 0).", "known_error": "It wasn't checked on this sort of defect, and was no nearer than r²SCAN to other guests' measured barriers. Other k-points moved its change by up to 0.05 eV in five hops in Si and Ge.", "barrier_eV": 0.72, "each_run_with_its_scf": ["75.2 minutes on 32 vCPUs, with 39 GiB", "46.8 minutes on 32 vCPUs, with 39 GiB"]}, {"method": "CCSD(T) embedded in RPA+", "program": "dft", "how": "The value in RPA+ on HSE06's orbitals, plus the change when coupled cluster with singles, doubles and perturbative triples replaces it for a region around the defect, in the same cell and at the same k-point. It keeps about 8 to 11 virtual natural orbitals for each occupied one, with an MP2 correction for more. The rest of the crystal stays in RPA+.", "known_error": "It wasn't checked on this sort of defect, and was no nearer than r²SCAN to other guests' measured barriers. A larger region or more virtual orbitals moved it by up to 0.03 eV in five simple closed-shell hops.", "why_null": "It wasn't run, since a region of whole shells, with all the nearest neighbours of the atoms that change, would have over about 48 occupied orbitals, the limit that was set for these machines' memory.", "barrier_eV": null}], "structures": {"about": "r²SCAN's places in the smaller cell, in Å, of the atoms near the change, at the minimum and then at the saddle, where like atoms are paired by nearness. The saddle needn't lie beside the minimum, so the arrows needn't show a single hop, and an atom's periodic image may be nearer to the guest than the place that is shown.", "unit_cell_ang": [[6.114, 0.0, 0.0], [0.0, 6.114, 0.0], [0.0, 0.0, 6.114]], "supercell_ang": [[0.0, 0.0, 12.228], [12.228, 0.0, 0.0], [0.0, 12.228, 0.0]], "atoms": ["Sb 0.00 0.00 0.00 → 0.25 1.11 1.32", "Zn 0.74 -2.25 0.72 → 0.90 -1.22 0.39", "Te -0.92 0.79 2.54 → -1.74 0.85 3.12", "Te 2.45 -2.86 2.43 → 2.24 -2.54 2.25", "Te -0.98 -3.17 -1.01 → -0.78 -2.70 -0.85", "Zn -2.28 -1.12 3.84 → -2.57 -1.42 4.04", "Zn 0.91 2.10 3.94 → 0.96 2.26 3.85", "Zn -2.41 2.16 0.76 → -2.63 2.02 0.82", "Te 2.55 0.78 -0.92 → 2.60 0.40 -0.94", "Te -0.77 3.58 -0.79 → -0.65 3.33 -0.63", "Te -3.80 0.42 5.36 → -3.94 0.38 5.52"]}, "run_times": ["r²SCAN single point, in the DFT code, 2 runs (65 atoms): 36 s each on 16 vCPUs (AMD EPYC).", "HSE06 single point, in the DFT code, 2 runs (65 atoms): 203 to 228 s each on 16 vCPUs (AMD EPYC).", "RPA+ single point on r²SCAN's orbitals, in the DFT code, 2 runs (65 atoms): 2,096 to 2,220 s each on 32 vCPUs (AMD EPYC).", "RPA+ single point on HSE06's orbitals, in the DFT code, 2 runs (65 atoms): 2,809 to 4,515 s each on 32 vCPUs (AMD EPYC, Intel Xeon)."]}